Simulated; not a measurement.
{"material": "amorphous Hf₅₀Si₅₀ oxynitride with 50% N", "nominal_atomic_percent": {"Hf": 19.23, "N": 30.77, "O": 30.77, "Si": 19.23}, "how_its_cells_were_made": "The learned potential PET-MAD-S 1.6 cooled 6 melts of about 104 atoms (starting temperature 4100 to 4500 K) at 91 to 99 K/ps, with its pressure corrected to DFT's, to 45% of their starting temperature, and then to 300 K in a few ps. VASP, in r²SCAN+rVV10 without spin, then relaxed each glass's atoms and volume at 0 K. Springs kept the hot anions from pairing. So fast a quench leaves more disorder than a real glass has, and the composition may really crystallise or unmix.", "cell": "Number 4 of 6. One cell's values scatter about the glass's.", "atoms_in_the_cell": {"Hf": 20, "N": 32, "O": 32, "Si": 20}, "structure": {"method": "A learned potential's quench, last relaxed in r²SCAN+rVV10 by our DFT code.", "cubic_cell_side_angstrom": 10.706, "positions_angstrom": {"Hf": [[7.38, 5.39, 9.37], [9.56, 4.65, 3.68], [10.16, 10.64, 10.28], [6.11, 9.58, 5.94], [1.86, 5.27, 9.33], [10.15, 2.83, 8.96], [7.05, 2.0, 8.41], [2.94, 10.45, 5.47], [2.58, 5.29, 4.44], [3.64, 5.79, 1.31], [4.7, 2.95, 10.43], [3.29, 2.36, 2.83], [6.86, 6.16, 1.76], [9.05, 5.33, 6.93], [0.12, 7.76, 5.05], [5.29, 5.96, 6.56], [10.23, 5.9, 0.66], [2.52, 0.07, 8.77], [9.24, 2.24, 5.9], [8.21, 3.23, 0.75]], "N": [[3.13, 9.41, 7.25], [1.84, 8.81, 4.63], [1.75, 1.83, 1.58], [8.66, 2.76, 3.97], [4.73, 7.13, 8.24], [7.28, 1.64, 1.81], [7.4, 10.58, 3.94], [3.31, 6.85, 5.88], [6.19, 0.9, 10.11], [4.57, 1.84, 1.44], [5.11, 2.83, 7.07], [9.64, 8.97, 3.89], [9.0, 9.19, 9.26], [5.91, 2.61, 4.13], [6.38, 8.7, 9.92], [5.6, 9.97, 1.72], [8.17, 9.29, 6.32], [4.03, 9.93, 9.96], [9.15, 4.48, 10.03], [8.45, 4.95, 1.91], [6.68, 3.46, 9.92], [5.34, 4.75, 2.16], [7.01, 7.78, 3.1], [6.24, 7.46, 5.71], [2.12, 7.06, 8.41], [5.84, 6.07, 10.62], [0.17, 10.25, 1.62], [8.92, 6.33, 5.06], [8.35, 9.37, 1.3], [8.58, 3.32, 7.57], [10.56, 8.09, 7.15], [3.57, 1.89, 9.18]], "O": [[1.71, 5.93, 0.62], [3.39, 6.9, 3.2], [8.36, 6.95, 8.02], [9.87, 0.44, 5.42], [1.97, 3.59, 5.25], [6.91, 5.16, 7.39], [5.95, 10.42, 7.81], [0.75, 1.08, 9.35], [10.27, 4.07, 5.59], [2.8, 9.84, 1.68], [0.02, 6.72, 9.61], [2.32, 0.69, 3.65], [3.58, 4.63, 10.28], [9.95, 2.09, 0.57], [4.41, 9.11, 4.62], [10.3, 7.48, 1.84], [0.72, 5.98, 4.23], [0.33, 2.3, 7.09], [2.71, 1.28, 6.85], [7.22, 1.48, 6.21], [0.33, 4.78, 7.75], [0.14, 4.13, 2.02], [2.5, 3.84, 7.64], [4.15, 7.76, 0.56], [8.81, 1.29, 9.2], [1.0, 9.33, 9.45], [4.6, 4.74, 4.9], [8.24, 6.94, 0.11], [6.92, 5.32, 4.11], [4.89, 0.6, 5.43], [0.95, 3.63, 10.28], [2.82, 4.3, 2.68]], "Si": [[8.83, 10.03, 4.91], [0.7, 7.9, 8.66], [9.86, 9.0, 2.2], [7.04, 9.41, 2.54], [5.95, 0.87, 1.11], [5.68, 4.3, 3.75], [1.04, 3.7, 6.61], [5.22, 7.43, 9.86], [3.54, 2.5, 7.63], [3.28, 7.73, 7.44], [5.7, 2.0, 5.74], [8.0, 8.56, 10.47], [8.94, 8.48, 7.66], [1.63, 0.19, 2.15], [3.28, 7.94, 4.48], [4.13, 9.43, 0.88], [7.38, 1.72, 3.47], [7.36, 6.91, 4.57], [0.62, 2.9, 1.02], [5.63, 10.18, 9.39]]}}, "density": {"method": "The volume that VASP's r²SCAN+rVV10 gave after the learned potential's quench.", "known_error": "It was 4% from the measured density (root mean square) in 45 oxide glasses and dense films.", "g_per_cm3": 6.89}, "thermal_conductivity": {"method": "Calculated by the harmonic theory of Allen and Feldman, in r²SCAN+rVV10 without spin, by our plane-wave PAW DFT code. That relaxed the cell's atoms again at its volume, to 0.003 eV/Å, and found its force constants by perturbation theory, at 500 eV and Γ. They were interpolated to 4×4×4 wavevectors, with the long-ranged forces of the Born charges. A mode's diffusivity sums its couplings to the others by the heat flux, and we gave that sum's delta function a Gaussian's standard deviation of 1.4 meV, which is four spacings of the lower half of the modes. The modes have Bose–Einstein statistics, and the structure is frozen at every temperature. Anharmonicity, the long free paths of sound waves, any electrons' heat and a film's interfaces are left out.", "known_error": "It usually reads low, and it failed its check on films. For about 55 bulk oxide glasses at room temperature, it gave a median 0.8 of the measured value, and 0.65 to 1.1 for eight in ten. About a quarter of those were measured as diffusivities, which we multiplied by our own heat capacities. For 19 oxide and nitride films the median was 0.8 too, but that range was 0.5 to 1.6, and it predicted the changes between one laboratory's films no better than assuming none. In–Zn and In–Ga–Zn oxides read 0.45 to 0.75, and no oxide of Hf or Zr could be checked. Other temperatures are nearly unchecked, and the cold values can be much lower still, as Si₃N₄'s was at 100 K.", "at_300_k_w_per_m_k": 0.739, "along_x_y_and_z_at_300_k_w_per_m_k": [0.764, 0.691, 0.761], "by_temperature_w_per_m_k": {"100 K": 0.316, "150 K": 0.459, "200 K": 0.576, "250 K": 0.668, "300 K": 0.739, "400 K": 0.835, "500 K": 0.893, "600 K": 0.93}}, "dielectric_response": {"method": "Perturbation theory in r²SCAN+rVV10 by our DFT code, on a shifted 2×2×2 mesh, with the ions' part from the harmonic modes at Γ. One soft mode can dominate that part in a cell.", "known_error": "These weren't themselves checked against measurements. In 356 oxide cells both constants were a median 2% above those of a method in VASP, whose static constant erred by about 25% against measured oxides. That one was 1.6 to 1.8 times too high for five of nine films with much La or Zr, and only 0.4 to 0.6 of the four highest measured constants, those of Nb₂O₅, SrTa₂O₆, LaLuO₃ and a bismuth borate.", "electronic_dielectric_constant": 4.68, "static_dielectric_constant": 14.4, "mean_born_charges_e": {"Hf": 4.71, "N": -2.76, "O": -2.36, "Si": 3.48}}, "run_times": ["r²SCAN+rVV10 relaxation, perturbation theory with a field and Allen–Feldman sums in our DFT code (104 atoms): 663 s on 16 vCPUs (AMD EPYC)."]}